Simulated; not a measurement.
{"molecule": "Ta(O)Me2", "what": "How dimethyloxotantalum ionises, takes up an electron and breaks into ions, in the gas", "formula": "C2H6OTa", "ligands": {"Me": "methyl"}, "about": "Each species is calculated as one molecule in vacuum, in its lowest form found. Molecules are chosen to fill series, and some have never been made.", "series": ["The ions of M(O)Me2, in the gas", "The ions of Ta(O)X2, in the gas", "The ions of Ta(O)Meₙ, in the gas", "Ions by the loss of O from M(O)Me2, in the gas", "Ions by the loss of O from Ta(O)X2, in the gas", "Ions by the loss of O from Ta(O)Meₙ, in the gas", "Ions by the loss of Me from M(O)Me2, in the gas", "Ions by the loss of X from Ta(O)X2, in the gas", "Ions by the loss of Me from Ta(O)Meₙ, in the gas"], "method": {"program": "PySCF 2.15.1, with density fitting. Our own code converges most of its orbitals, by direct minimisation, moves the atoms, and does some of its sums in a faster order.", "structures": "Relaxed in ωB97X-D3(BJ) and def2-TZVP (def2-SVP on C and H past 12 atoms), with core potentials beyond Kr, and with diffuse s and p functions for an anion. Differences of its forces gave the harmonic vibrations. Hirshfeld's charges and spins rest on spherical, spin-restricted Hartree–Fock atoms in their ground configurations, with fractional fillings.", "search": "A neutral's shapes, conformers and spins were searched with the learned potential OrbMol-v2, and then with DFT. Each ion was relaxed in its likely spins, first in def2-SVP, from the neutral's structure, from forms that the potential proposed and, with up to 8 atoms, from stretched and bent ones. It's the lowest form that any start reached, even if its bonds changed. Other isomers weren't searched for, and may lie lower.", "energies": "Differences of single points on those structures, with all electrons and scalar relativity (X2C), in x2c-TZVPPall with diffuse s, p and d functions (on H, x2c-TZVPall with a diffuse s). Each electronic state is the lowest found in ωB97X-D3(BJ), and the other methods start from it. Open shells are unrestricted, and so is a singlet where that was found to lower it. The main method is ωB97M-V, whose VV10 term is added after convergence, and B2GP-PLYP is a double hybrid. Each species has the spin that is lowest in ωB97M-V, unless all three other functionals put another lower. PBE0, and r²SCAN more so, tend to spread a hole or an extra electron too widely, which makes such ions too stable. An anion counts only if it holds its electron, in ωB97M-V and at its own structure, since the energy of one that doesn't depends on the basis.", "CCSD(T)": "On BHandHLYP's determinant of the same state, in x2c-QZVPPall with diffuse s to f functions (on H, x2c-TZVPPall with diffuse s and p). The empty orbitals are cut to the natural ones with fillings over about 10⁻⁴, and MP2 adds the rest. The valence is correlated, with the outer core of groups 1 to 12 and the filled d shell of groups 13 and 14. It isn't extrapolated to a complete basis.", "shared_terms": "Every method's value includes the same spin–orbit shift, from two-component X2C with Boettger's screening, in a split-valence basis, with 30% exact and 70% non-collinear Slater exchange, whose spin part is scaled where a transition metal's spin would otherwise change. In tests that scaling itself lowered a state by up to 0.14 eV (2% of an ionisation energy), and which states had it isn't recorded. The shift can also miss much of a degenerate level's lowering, which matters most in small radicals of heavy metals. Adiabatic values and thresholds are for 0 K, with the same unscaled zero-point energies. Vertical ones have none. An affinity is positive where the anion lies below the neutral.", "neutrals_whose_search_was_refined_in_PBE0-D3(BJ)_in_dft": ["Ta(O)Me2", "TaMe2", "CH3"]}, "checks_against_measurements": ["On 24 measured vertical ionisation energies of transition metals' compounds (d⁰ and d¹⁰ halides and oxides, metallocenes and two carbonyls), ωB97M-V is off by a mean of 0.22 eV (2.3%), which passes the limit of 5% that was set beforehand, as do its trends. It had no case like this one, so this counts as unchecked.", "On 23 measured adiabatic ionisation energies of transition metals' compounds (small oxides, carbonyls, Cp compounds and three monofluorides), ωB97M-V is off by a mean of 0.22 eV (2.9%), which passes the limit of 5% that was set beforehand, as do its trends. It had no case like this one, so this counts as unchecked.", "On 36 measured adiabatic electron affinities of transition metals' compounds (mostly oxides and carbonyls, with only two halides), ωB97M-V is off by a mean of 0.20 eV (9.8%), which passes the limit of 12% that was set beforehand, as do its trends. It had no case like this one, so this counts as unchecked.", "On 14 measured vertical detachment energies (two thirds of them of metal halides' closed-shell anions), ωB97M-V is off by a mean of 0.13 eV (2.7%), but that is too few to judge. It gave no value for 1 more. Its mean signed error is -2.0%, and its largest is 0.22 eV. Its differences between related molecules are 17% off, and 5 of the 5 that are clearly not zero have the right sign. The other methods' mean errors are PBE0-D3(BJ) 11.1% on 14, r²SCAN-D4 15.0% on 14, B2GP-PLYP-D3(BJ) 5.4% on 14, CCSD(T) 1.2% on 14.", "On 16 measured thresholds of dissociative ionisation (of halomethanes, three hydrides and three carbonyls), ωB97M-V is off by a mean of 0.25 eV (2.1%), which passes the limit of 3% that was set beforehand, as do its trends. It had no case like this one, so this counts as unchecked.", "Vertical affinities and the other thresholds have no check of their own."], "check_of_the_search": "120 of these molecules, of up to 25 atoms, were drawn at random and calculated again from other starts, with twice the search. Of 63 main-group ones, 59 kept their ionisation energies and adiabatic affinity within 0.05 eV (about 0.5% of an ionisation energy), and in 1 a value changed by over 0.2 eV or only one search found the ion. Of 57 with a transition metal, 54 kept their ionisation energies and adiabatic affinity within 0.05 eV (about 0.5% of an ionisation energy), and in none a value changed by over 0.2 eV or only one search found the ion.", "check_in_a_second_code": "Psi4 1.11 repeated ωB97M-V's single points for 56 small molecules drawn at random, from its own first guess and with no search for the electronic state. Of 99 adiabatic ionisation energies and affinities, 88 agree within 0.02 eV (about 0.2% of an ionisation energy, or 1% of an affinity), and 9 differ by over 0.1 eV. In 8 of those Psi4's total energies are the higher, as they would be if it stopped in a higher state. The median difference is 0.3 meV. ", "doubts": ["Some of these results are doubtful; see the notes after them."], "ionisation": {"vertical_ionisation_energy": {"eV": {"ωB97M-V": 7.78, "PBE0-D3(BJ)": 7.77, "r²SCAN-D4": 7.79, "B2GP-PLYP-D3(BJ)": 7.67, "CCSD(T)": 7.72}, "agreement": "They agree on its sign, and span 0.12 eV (2% of ωB97M-V's).", "of_which_eV": {"spin–orbit": 0.02}}, "adiabatic_ionisation_energy": {"eV": {"ωB97M-V": 7.33, "PBE0-D3(BJ)": 7.26, "r²SCAN-D4": 7.26, "B2GP-PLYP-D3(BJ)": 7.18, "CCSD(T)": 7.28}, "agreement": "They agree on its sign, and span 0.15 eV (2% of ωB97M-V's).", "of_which_eV": {"zero-point": 0.03, "spin–orbit": 0.0}}, "the_ion's_relaxation_from_the_neutral's_structure_in_ωB97M-V_eV": -0.46, "the_orbital_that_is_emptied_in_ωB97M-V": {"percent_on": {"Ta 5d": 66, "Ta 6s": 24, "beyond the free atoms' filled and partly filled shells": 5}, "rms_radius_Å": 1.5, "without_that_electron_it_is_a": "singlet"}}, "attachment": {"vertical_electron_affinity": {"eV": {"ωB97M-V": 0.87, "PBE0-D3(BJ)": 0.79, "r²SCAN-D4": 0.74, "B2GP-PLYP-D3(BJ)": 0.88, "CCSD(T)": 1.01}, "agreement": "They agree on its sign, and span 0.27 eV (31% of ωB97M-V's).", "of_which_eV": {"spin–orbit": 0.03}}, "adiabatic_electron_affinity": {"eV": {"ωB97M-V": 1.07, "PBE0-D3(BJ)": 0.92, "r²SCAN-D4": 0.87, "B2GP-PLYP-D3(BJ)": 1.07, "CCSD(T)": 1.22}, "agreement": "They agree on its sign, and span 0.35 eV (33% of ωB97M-V's).", "of_which_eV": {"zero-point": 0.06, "spin–orbit": 0.0}}, "anion's_vertical_detachment_energy": {"eV": {"ωB97M-V": 1.2, "PBE0-D3(BJ)": 1.08, "r²SCAN-D4": 1.03, "B2GP-PLYP-D3(BJ)": 1.19, "CCSD(T)": 1.31}, "agreement": "They agree on its sign, and span 0.28 eV (23% of ωB97M-V's).", "of_which_eV": {"spin–orbit": 0.02}}, "the_ion's_relaxation_from_the_neutral's_structure_in_ωB97M-V_eV": -0.16, "the_extra_electron's_orbital_in_the_relaxed_anion_in_ωB97M-V": {"percent_on": {"Ta 5d": 60, "Ta 6s": 31, "beyond the free atoms' filled and partly filled shells": 5}, "rms_radius_Å": 1.9, "without_that_electron_it_is_a": "doublet"}}, "breaking": {"a_threshold_is": "The least energy that an electron has to bring, for two parts at rest in their lowest forms. An ion can appear later than that, since no barrier or rate of breaking is calculated, and attachment happens only at the molecule's resonances, which aren't calculated either. A negative threshold means that the step gives out energy. To break a bond into neutrals or an ion pair, an electron usually has to excite the molecule first, which can take several eV more than the energy given. Only the breaks that are listed were calculated, and another, such as one within a ligand or the loss of H2 or HX, may need less.", "breaks": [{"parts": [{"species": "TaMe2", "name": "dimethyltantalum", "spins": {"TaMe2": "doublet", "TaMe2⁺": "triplet", "TaMe2⁻": "triplet"}, "in_ωB97M-V_eV": {"adiabatic ionisation energy": 6.65, "adiabatic electron affinity": 0.46}}, {"species": "O", "name": "oxygen atom", "spins": {"O": "triplet", "O⁺": "quartet", "O⁻": "doublet"}, "in_ωB97M-V_eV": {"adiabatic ionisation energy": 13.79, "adiabatic electron affinity": 1.47}}], "thresholds": [{"bond dissociation energy at 0 K": "Ta(O)Me2 → TaMe2 + O", "eV": {"ωB97M-V": 8.13, "PBE0-D3(BJ)": 8.2, "r²SCAN-D4": 8.42, "B2GP-PLYP-D3(BJ)": 8.46, "CCSD(T)": 8.35}, "agreement": "They agree on its sign, and span 0.33 eV (4% of ωB97M-V's).", "of_which_eV": {"zero-point": -0.12, "spin–orbit": -0.13}}, {"dissociative ionisation": "e⁻ + Ta(O)Me2 → TaMe2⁺ + O + 2 e⁻", "eV": {"ωB97M-V": 14.78, "PBE0-D3(BJ)": 14.66, "r²SCAN-D4": 14.92, "B2GP-PLYP-D3(BJ)": 14.99, "CCSD(T)": 15.02}, "agreement": "They agree on its sign, and span 0.36 eV (2% of ωB97M-V's).", "of_which_eV": {"zero-point": -0.09, "spin–orbit": -0.01}, "dissociation_energy_of_Ta(O)Me2⁺_into_these_in_ωB97M-V_eV": 7.45}, {"dissociative ionisation": "e⁻ + Ta(O)Me2 → TaMe2 + O⁺ + 2 e⁻", "eV": {"ωB97M-V": 21.92, "PBE0-D3(BJ)": 22.03, "r²SCAN-D4": 22.11, "B2GP-PLYP-D3(BJ)": 22.11, "CCSD(T)": 21.85}, "agreement": "They agree on its sign, and span 0.26 eV (1% of ωB97M-V's).", "of_which_eV": {"zero-point": -0.12, "spin–orbit": -0.13}, "dissociation_energy_of_Ta(O)Me2⁺_into_these_in_ωB97M-V_eV": 14.58}, {"dissociative attachment": "e⁻ + Ta(O)Me2 → TaMe2⁻ + O", "eV": {"ωB97M-V": 7.68, "PBE0-D3(BJ)": 7.76, "r²SCAN-D4": 8.13, "B2GP-PLYP-D3(BJ)": 8.03, "CCSD(T)": 7.72}, "agreement": "They agree on its sign, and span 0.45 eV (6% of ωB97M-V's).", "of_which_eV": {"zero-point": -0.18, "spin–orbit": 0.0}, "dissociation_energy_of_Ta(O)Me2⁻_into_these_in_ωB97M-V_eV": 8.74}, {"dissociative attachment": "e⁻ + Ta(O)Me2 → TaMe2 + O⁻", "eV": {"ωB97M-V": 6.66, "PBE0-D3(BJ)": 6.83, "r²SCAN-D4": 6.93, "B2GP-PLYP-D3(BJ)": 7.09, "CCSD(T)": 6.96}, "agreement": "They agree on its sign, and span 0.43 eV (6% of ωB97M-V's).", "of_which_eV": {"zero-point": -0.12, "spin–orbit": -0.13}, "dissociation_energy_of_Ta(O)Me2⁻_into_these_in_ωB97M-V_eV": 7.73}, {"ion pair": "e⁻ + Ta(O)Me2 → TaMe2⁺ + O⁻ + e⁻", "eV": {"ωB97M-V": 13.31, "PBE0-D3(BJ)": 13.29, "r²SCAN-D4": 13.43, "B2GP-PLYP-D3(BJ)": 13.61, "CCSD(T)": 13.63}, "agreement": "They agree on its sign, and span 0.34 eV (3% of ωB97M-V's).", "of_which_eV": {"zero-point": -0.09, "spin–orbit": -0.01}}]}, {"parts": [{"species": "Ta(O)Me", "name": "methyloxotantalum", "spins": {"Ta(O)Me": "singlet", "Ta(O)Me⁺": "doublet", "Ta(O)Me⁻": "doublet"}, "in_ωB97M-V_eV": {"adiabatic ionisation energy": 7.37, "adiabatic electron affinity": 1.25}}, {"species": "CH3", "name": "methyl radical", "spins": {"CH3": "doublet", "CH3⁺": "singlet", "CH3⁻": "singlet"}, "in_ωB97M-V_eV": {"adiabatic ionisation energy": 9.74, "adiabatic electron affinity": 0.05}}], "thresholds": [{"bond dissociation energy at 0 K": "Ta(O)Me2 → Ta(O)Me + CH3", "eV": {"ωB97M-V": 3.37, "PBE0-D3(BJ)": 3.36, "r²SCAN-D4": 3.25, "B2GP-PLYP-D3(BJ)": 3.35, "CCSD(T)": 3.28}, "agreement": "They agree on its sign, and span 0.12 eV (4% of ωB97M-V's).", "of_which_eV": {"zero-point": -0.13, "spin–orbit": -0.01}}, {"dissociative ionisation": "e⁻ + Ta(O)Me2 → Ta(O)Me⁺ + CH3 + 2 e⁻", "eV": {"ωB97M-V": 10.74, "PBE0-D3(BJ)": 10.63, "r²SCAN-D4": 10.54, "B2GP-PLYP-D3(BJ)": 10.54, "CCSD(T)": 10.6}, "agreement": "They agree on its sign, and span 0.20 eV (2% of ωB97M-V's).", "of_which_eV": {"zero-point": -0.12, "spin–orbit": 0.01}, "dissociation_energy_of_Ta(O)Me2⁺_into_these_in_ωB97M-V_eV": 3.4}, {"dissociative ionisation": "e⁻ + Ta(O)Me2 → Ta(O)Me + CH3⁺ + 2 e⁻", "eV": {"ωB97M-V": 13.11, "PBE0-D3(BJ)": 13.35, "r²SCAN-D4": 13.41, "B2GP-PLYP-D3(BJ)": 13.13, "CCSD(T)": 13.09}, "agreement": "They agree on its sign, and span 0.32 eV (2% of ωB97M-V's).", "of_which_eV": {"zero-point": -0.09, "spin–orbit": -0.01}, "dissociation_energy_of_Ta(O)Me2⁺_into_these_in_ωB97M-V_eV": 5.77}, {"dissociative attachment": "e⁻ + Ta(O)Me2 → Ta(O)Me⁻ + CH3", "eV": {"ωB97M-V": 2.13, "PBE0-D3(BJ)": 2.19, "r²SCAN-D4": 2.1, "B2GP-PLYP-D3(BJ)": 2.14, "CCSD(T)": 1.94}, "agreement": "They agree on its sign, and span 0.25 eV (12% of ωB97M-V's).", "of_which_eV": {"zero-point": -0.17, "spin–orbit": -0.09}, "dissociation_energy_of_Ta(O)Me2⁻_into_these_in_ωB97M-V_eV": 3.19}, {"dissociative attachment": "e⁻ + Ta(O)Me2 → Ta(O)Me + CH3⁻", "eV": {"ωB97M-V": 3.32, "PBE0-D3(BJ)": 3.43, "r²SCAN-D4": 3.38, "B2GP-PLYP-D3(BJ)": 3.4, "CCSD(T)": 3.23}, "agreement": "They agree on its sign, and span 0.20 eV (6% of ωB97M-V's).", "of_which_eV": {"zero-point": -0.17, "spin–orbit": -0.01}, "dissociation_energy_of_Ta(O)Me2⁻_into_these_in_ωB97M-V_eV": 4.38}, {"ion pair": "e⁻ + Ta(O)Me2 → Ta(O)Me⁺ + CH3⁻ + e⁻", "eV": {"ωB97M-V": 10.68, "PBE0-D3(BJ)": 10.7, "r²SCAN-D4": 10.67, "B2GP-PLYP-D3(BJ)": 10.58, "CCSD(T)": 10.54}, "agreement": "They agree on its sign, and span 0.16 eV (1% of ωB97M-V's).", "of_which_eV": {"zero-point": -0.15, "spin–orbit": 0.01}}]}], "notes": ["In ωB97M-V the lowest dissociative ionisation here is e⁻ + Ta(O)Me2 → Ta(O)Me⁺ + CH3 + 2 e⁻, at 10.74 eV. It's the lowest in the other methods too.", "In ωB97M-V the lowest dissociative attachment here is e⁻ + Ta(O)Me2 → Ta(O)Me⁻ + CH3, at 2.13 eV. It's the lowest in the other methods too."]}, "structures": [{"species": "Ta(O)Me2", "spin": "doublet", "⟨S²⟩_in_ωB97M-V": 0.75, "in_ωB97X-D3(BJ)": {"parts": [{"part": "Ta", "count": 1, "Hirshfeld_charge_e": 0.69, "Hirshfeld_spin": 0.95}, {"part": "O", "count": 1, "distances_Å": {"Ta–O": 1.708}, "Hirshfeld_charge_e": -0.4, "Hirshfeld_spin": -0.01}, {"part": "Me", "count": 2, "distances_Å": {"Ta–C": 2.154}, "Hirshfeld_charge_e": -0.15, "Hirshfeld_spin": 0.03}], "angles_degrees": {"C–Ta–C": [118], "C–Ta–O": [110]}, "zero_point_energy_eV": 1.952, "atoms_Å": "Ta 0.000 0.000 0.000; O 1.344 0.461 -0.948; C -1.150 1.739 0.538; H -0.889 1.946 1.591; H -2.231 1.557 0.503; H -0.925 2.638 -0.038; C -1.036 -1.643 -0.930; H -2.126 -1.548 -0.856; H -0.750 -2.537 -0.346; H -0.769 -1.832 -1.971"}}, {"species": "Ta(O)Me2⁺", "spin": "singlet", "spins_relaxed": ["singlet", "triplet"], "starts_relaxed": {"by the learned potential": 22, "by DFT": 3}, "in_ωB97X-D3(BJ)": {"parts": [{"part": "Ta", "count": 1, "Hirshfeld_charge_e": 1.16}, {"part": "O", "count": 1, "distances_Å": {"Ta–O": 1.675}, "Hirshfeld_charge_e": -0.27}, {"part": "Me", "count": 2, "distances_Å": {"Ta–C": 2.09}, "Hirshfeld_charge_e": 0.05}], "angles_degrees": {"C–Ta–C": [101], "C–Ta–O": [101]}, "zero_point_energy_eV": 1.985, "atoms_Å": "Ta 0.000 0.000 0.000; O 1.399 0.404 -0.827; C -1.071 1.789 -0.142; H -0.529 2.539 0.452; H -2.087 1.665 0.252; H -1.114 2.161 -1.169; C -0.980 -1.160 -1.436; H -1.993 -1.413 -1.103; H -0.390 -2.079 -1.567; H -1.022 -0.663 -2.408"}}, {"species": "Ta(O)Me2⁻", "spin": "singlet", "spins_relaxed": ["singlet", "triplet"], "electronic_energies_of_other_low_spins_over_this_one_eV": {"triplet": {"ωB97M-V": 0.44, "PBE0-D3(BJ)": 0.32, "r²SCAN-D4": 0.33, "B2GP-PLYP-D3(BJ)": 0.56}}, "starts_relaxed": {"by the learned potential": 36, "by DFT": 4}, "in_ωB97X-D3(BJ)": {"parts": [{"part": "Ta", "count": 1, "Hirshfeld_charge_e": 0.18}, {"part": "O", "count": 1, "distances_Å": {"Ta–O": 1.737}, "Hirshfeld_charge_e": -0.5}, {"part": "Me", "count": 2, "distances_Å": {"Ta–C": 2.194}, "Hirshfeld_charge_e": -0.34}], "angles_degrees": {"C–Ta–C": [132], "C–Ta–O": [111, 112]}, "zero_point_energy_eV": 1.894, "atoms_Å": "Ta 0.000 0.000 0.000; O 1.578 0.333 -0.647; C -0.948 1.814 0.789; H -0.524 1.796 1.817; H -2.039 1.814 0.888; H -0.629 2.745 0.308; C -0.828 -1.856 -0.825; H -1.915 -1.988 -0.786; H -0.383 -2.577 -0.105; H -0.469 -2.113 -1.827"}}], "notes_on_the_results": {"doubts": ["In the reference determinant of CCSD(T), TaMe2 is a mixture of spins (⟨S²⟩ is 1.10, against 0.75 for a pure doublet), which makes CCSD(T) and B2GP-PLYP-D3(BJ) less sure.", "The methods disagree on the spin of TaMe2⁻: the singlet is lower in r²SCAN-D4, by up to 0.03 eV. The relaxed TaMe2⁻ is taken as the triplet in every method.", "In the reference determinant of B2GP-PLYP-D3(BJ), TaMe2⁻ is a mixture of spins (⟨S²⟩ is 2.25, against 2.00 for a pure triplet), which makes B2GP-PLYP-D3(BJ) less sure.", "In ωB97M-V, Ta(O)Me is a mixture of spins (⟨S²⟩ is 0.50, against 0.00 for a pure singlet), and no energy is corrected for that."]}, "run_times": ["ωB97X-D3(BJ) relaxations of a neutral species, with its vibrations, and its single points in four functionals and with spin–orbit coupling, and its ions at that structure, its Hartree–Fock orbitals and its dipole in small fields, in PySCF, 5 runs (1 to 10 atoms): 35 to 1,461 s each on 4 vCPUs (AMD EPYC, Intel Xeon).", "CCSD(T) in a quadruple-zeta basis, in PySCF, 6 runs (10 atoms): 97 to 468 s each on 16 vCPUs (AMD EPYC, Intel Xeon).", "search over the ions' shapes, conformers and spins, with the learned potential OrbMol-v2, 4 runs (4 to 10 atoms): 24 to 40 s each on 4 vCPUs (AMD EPYC).", "ωB97X-D3(BJ) relaxations of a cation, with its vibrations, and its single points in four functionals and with spin–orbit coupling, in PySCF, 5 runs (1 to 10 atoms): 7 to 721 s each on 4 vCPUs (AMD EPYC).", "ωB97X-D3(BJ) relaxations of an anion, with its vibrations, and its single points in four functionals and with spin–orbit coupling, in PySCF, 5 runs (1 to 10 atoms): 10 to 1,163 s each on 4 vCPUs (AMD EPYC).", "CCSD(T) in a quadruple-zeta basis, in PySCF, 9 runs (6 to 9 atoms): 170 to 599 s each on 8 vCPUs (AMD EPYC).", "CCSD(T) in a quadruple-zeta basis, in PySCF, 6 runs (1 to 4 atoms): 5 to 14 s each on 4 vCPUs (AMD EPYC).", "search over shapes, conformers and spins, with the learned potential OrbMol-v2 (6 atoms): 21 s on 4 vCPUs (AMD EPYC)."]}